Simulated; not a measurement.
{"formula": "Rb3AuGe4", "space_group": "Pmmn", "property": "infrared spectrum", "method": {"name": "r²SCAN, from the harmonic vibrations at Γ and the Born charges", "program": "dft", "known_error": "In our tests of r²SCAN on 200 measured infrared and Raman lines of 41 crystals, half of the frequencies were within 1.6% and nine in ten within 7%, soft ones worst, but no intensity was compared with a measurement."}, "notes": ["By symmetry, the optical modes are 8Ag + 3B1g + 6B2g + 7B3g, seen in Raman spectra alone; 7B1u + 6B2u + 5B3u, seen in infrared spectra alone; and 3Au, seen in neither.", "Only a few kinds of bond are examined in naming a mode's motion, so it may also stretch others.", "The lines are at their harmonic, transverse frequencies. Stability away from Γ wasn't calculated. Intensities are areas, averaged over directions and for a mole of the formula as it's written. A relative one has the largest as 100, and is null where symmetry forbids the line. Brackets give the direction of the field that is absorbed. Only the main shares of the kinetic energy are given.", "The values leave out spin–orbit coupling.", "The remaining notes are on the crystal's structure and ground state.", "In an intermetallic compound, boride, carbide or silicide of a transition metal, the gap in r²SCAN can be too wide as well as too narrow."], "caution": "Some of these results are doubtful; see the notes after them.", "structure": {"origin_choice": 2, "cell": {"a": 6.943, "b": 12.505, "c": 6.136}, "sites": [["Rb", "2a", 0.25, 0.25, 0.0705], ["Rb", "4e", 0.25, 0.0149, 0.6661], ["Au", "2b", 0.25, 0.75, 0.8096], ["Ge", "4e", 0.25, 0.6404, 0.1724], ["Ge", "4f", 0.5543, 0.25, 0.5576]], "relaxed_in": "r²SCAN", "starting_structure": "a measured one from the Crystallography Open Database"}, "values": {"infrared_active_lines": 18, "strongest_line_cm-1": 96, "its_intensity_km_per_mol": 71.0, "total_intensity_km_per_mol": 293, "highest_polar_longitudinal_frequency_cm-1": 264, "lines": [{"frequency_cm-1": 23, "symmetry": "B2g", "relative_intensity": null, "raman_active": true, "kinetic_energy": "Au 48%, Ge 33%, Rb 19%"}, {"frequency_cm-1": 27, "symmetry": "Ag", "relative_intensity": null, "raman_active": true, "kinetic_energy": "Ge 48%, Au 39%"}, {"frequency_cm-1": 31, "symmetry": "B3g", "relative_intensity": null, "raman_active": true, "kinetic_energy": "Rb 94%"}, {"frequency_cm-1": 35, "symmetry": "B2u (∥ b)", "relative_intensity": 30, "raman_active": false, "kinetic_energy": "Rb 87%"}, {"frequency_cm-1": 40, "symmetry": "Au", "relative_intensity": null, "raman_active": false, "kinetic_energy": "Ge 77%, Rb 23%"}, {"frequency_cm-1": 41, "symmetry": "B3u (∥ a)", "relative_intensity": 8, "raman_active": false, "kinetic_energy": "Rb 69%, Au 30%"}, {"frequency_cm-1": 43, "symmetry": "B1g", "relative_intensity": null, "raman_active": true, "kinetic_energy": "Ge 97%"}, {"frequency_cm-1": 44, "symmetry": "B3g", "relative_intensity": null, "raman_active": true, "kinetic_energy": "Au 64%, Rb 24%"}, {"frequency_cm-1": 45, "symmetry": "Au", "relative_intensity": null, "raman_active": false, "kinetic_energy": "Rb 77%, Ge 23%"}, {"frequency_cm-1": 56, "symmetry": "Ag", "relative_intensity": null, "raman_active": true, "kinetic_energy": "Rb 100%"}, {"frequency_cm-1": 56, "symmetry": "B2u (∥ b)", "relative_intensity": 4, "raman_active": false, "kinetic_energy": "Rb 96%"}, {"frequency_cm-1": 57, "symmetry": "B2g", "relative_intensity": null, "raman_active": true, "kinetic_energy": "Ge 45%, Rb 36%, Au 19%"}, {"frequency_cm-1": 61, "symmetry": "B3g", "relative_intensity": null, "raman_active": true, "kinetic_energy": "Rb 79%, Ge 21%"}, {"frequency_cm-1": 61, "symmetry": "B1u (∥ c)", "relative_intensity": 50, "raman_active": false, "kinetic_energy": "Rb 64%, Au 24%"}, {"frequency_cm-1": 65, "symmetry": "B3u (∥ a)", "relative_intensity": 23, "raman_active": false, "kinetic_energy": "Ge 61%, Au 23%, Rb 16%"}, {"frequency_cm-1": 68, "symmetry": "B1u (∥ c)", "relative_intensity": 3, "raman_active": false, "kinetic_energy": "Rb 99%"}, {"frequency_cm-1": 68, "symmetry": "B1g", "relative_intensity": null, "raman_active": true, "kinetic_energy": "Rb 96%"}, {"frequency_cm-1": 70, "symmetry": "B2u (∥ b)", "relative_intensity": 2, "raman_active": false, "kinetic_energy": "Au 54%, Ge 44%"}, {"frequency_cm-1": 70, "symmetry": "Ag", "relative_intensity": null, "raman_active": true, "kinetic_energy": "Rb 85%"}, {"frequency_cm-1": 71, "symmetry": "B2g", "relative_intensity": null, "raman_active": true, "kinetic_energy": "Rb 63%, Ge 21%, Au 16%"}, {"frequency_cm-1": 73, "symmetry": "B3g", "relative_intensity": null, "raman_active": true, "kinetic_energy": "Ge 70%, Rb 25%"}, {"frequency_cm-1": 81, "symmetry": "B3u (∥ a)", "relative_intensity": 93, "raman_active": false, "kinetic_energy": "Rb 79%"}, {"frequency_cm-1": 83, "symmetry": "B2g", "relative_intensity": null, "raman_active": true, "kinetic_energy": "Rb 82%"}, {"frequency_cm-1": 83, "symmetry": "Ag", "relative_intensity": null, "raman_active": true, "kinetic_energy": "Rb 98%"}, {"frequency_cm-1": 89, "symmetry": "B3g", "relative_intensity": null, "raman_active": true, "kinetic_energy": "Rb 75%, Au 21%"}, {"frequency_cm-1": 96, "symmetry": "B2u (∥ b)", "relative_intensity": 100, "raman_active": false, "kinetic_energy": "Rb 78%, Ge 20%"}, {"frequency_cm-1": 97, "symmetry": "B1u (∥ c)", "relative_intensity": 1, "raman_active": false, "kinetic_energy": "Rb 98%"}, {"frequency_cm-1": 116, "symmetry": "B2g", "relative_intensity": null, "raman_active": true, "kinetic_energy": "Ge 91%", "motion": "stretches Au–Ge"}, {"frequency_cm-1": 117, "symmetry": "B3u (∥ a)", "relative_intensity": 10, "raman_active": false, "kinetic_energy": "Ge 90%", "motion": "stretches Au–Ge"}, {"frequency_cm-1": 125, "symmetry": "B3g", "relative_intensity": null, "raman_active": true, "kinetic_energy": "Ge 89%", "motion": "stretches Au–Ge"}, {"frequency_cm-1": 125, "symmetry": "B2u (∥ b)", "relative_intensity": 2, "raman_active": false, "kinetic_energy": "Ge 87%", "motion": "stretches Au–Ge"}, {"frequency_cm-1": 125, "symmetry": "B1u (∥ c)", "relative_intensity": 83, "raman_active": false, "kinetic_energy": "Ge 61%, Au 36%", "motion": "stretches Au–Ge"}, {"frequency_cm-1": 125, "symmetry": "Ag", "relative_intensity": null, "raman_active": true, "kinetic_energy": "Ge 62%, Au 35%", "motion": "stretches Au–Ge"}, {"frequency_cm-1": 168, "symmetry": "Au", "relative_intensity": null, "raman_active": false, "kinetic_energy": "Ge 100%", "motion": "stretches Ge–Ge"}, {"frequency_cm-1": 169, "symmetry": "B1g", "relative_intensity": null, "raman_active": true, "kinetic_energy": "Ge 99%", "motion": "stretches Ge–Ge"}, {"frequency_cm-1": 196, "symmetry": "B1u (∥ c)", "relative_intensity": 0, "raman_active": false, "kinetic_energy": "Ge 100%", "motion": "stretches Au–Ge and Ge–Ge"}, {"frequency_cm-1": 197, "symmetry": "Ag", "relative_intensity": null, "raman_active": true, "kinetic_energy": "Ge 99%", "motion": "stretches Au–Ge and Ge–Ge"}, {"frequency_cm-1": 202, "symmetry": "B1u (∥ c)", "relative_intensity": 1, "raman_active": false, "kinetic_energy": "Ge 87%", "motion": "stretches Au–Ge and Ge–Ge"}, {"frequency_cm-1": 202, "symmetry": "Ag", "relative_intensity": null, "raman_active": true, "kinetic_energy": "Ge 86%", "motion": "stretches Au–Ge and Ge–Ge"}, {"frequency_cm-1": 203, "symmetry": "B3u (∥ a)", "relative_intensity": 2, "raman_active": false, "kinetic_energy": "Ge 100%", "motion": "stretches Ge–Ge"}, {"frequency_cm-1": 203, "symmetry": "B2g", "relative_intensity": null, "raman_active": true, "kinetic_energy": "Ge 100%", "motion": "stretches Ge–Ge"}, {"frequency_cm-1": 205, "symmetry": "B3g", "relative_intensity": null, "raman_active": true, "kinetic_energy": "Ge 100%", "motion": "stretches Ge–Ge"}, {"frequency_cm-1": 205, "symmetry": "B2u (∥ b)", "relative_intensity": 0, "raman_active": false, "kinetic_energy": "Ge 100%", "motion": "stretches Ge–Ge"}, {"frequency_cm-1": 264, "symmetry": "Ag", "relative_intensity": null, "raman_active": true, "kinetic_energy": "Ge 100%", "motion": "stretches Ge–Ge"}, {"frequency_cm-1": 264, "symmetry": "B1u (∥ c)", "relative_intensity": 0, "raman_active": false, "kinetic_energy": "Ge 100%", "motion": "stretches Ge–Ge"}]}, "ground_state": {"method": "r²SCAN", "program": "dft", "energy_above_hull_meV_per_atom": 0, "magnetic_order": "none"}, "notes_on_the_results": {"notes": ["The second strongest line, at 81 cm⁻¹, is 93% as strong as the strongest, so a small error could make them change places.", "The Born charges, as means over directions and each element's atoms, are 1.18 for Rb, −0.15 for Au and −0.85 for Ge. A line's dipole needn't follow from the mean Born charges, since their principal values run from 0.83 to 1.78 for Rb, from −0.67 to 0.87 for Au and from −1.20 to −0.49 for Ge."]}, "run_times": {"this_property": ["r²SCAN DFPT Γ-point phonons, permittivity and Born charges with their ground state (16 atoms, 48 k-points, 168-point k-mesh for the density and further k-points of its own for the field's response): 4.0 min on 16 vCPUs (AMD EPYC)."]}}